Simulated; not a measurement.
{"formula": "Mg2VCl6", "space_group": "C2/m", "property": "magnetocrystalline anisotropy and orbital moments", "method": {"name": "r²SCAN with spin–orbit coupling, in the projected form, by second variation", "program": "dft", "known_error": "On insulators with first-row d³ or high-spin d⁵ ions in our tests, it missed the measured anisotropy by up to 0.35 meV per magnetic atom. On eight of those in the DFT code, second variation missed by up to 0.13 meV, which was half of that crystal's measured value, and gave the wrong sign for one with a tiny anisotropy. r²SCAN has no unique form for spins that can tilt. On 60 random magnets with small cells, in the DFT code but with older PAW data and coarser k-meshes, the spin–orbit part in its multicollinear form, which we trust less, differed from the projected form's by a median of 21%, and had the other sign for 6. In the projected form, second variation came within 10% of self-consistent runs for 56 of the 58 of those that had both."}, "notes": ["Spin–orbit coupling is added to the collinear state by second variation. In r²SCAN the spin moments within atomic spheres are V ±2.47 μB. This calculation leaves out the U, so its moments and gap differ from the ground state's. Without spin–orbit coupling, and on a rough k-mesh, the gap is about 2.8 eV.", "The anisotropy is for 0 K, and includes the dipolar energy. We haven't tested the orbital moments against measurements.", "The remaining notes are on the crystal's structure and ground state.", "In our tests on five chlorides and bromides, the gap in r²SCAN with a U was up to 1.5 eV too narrow.", "r²SCAN+U+rVV10 can choose the wrong magnetic order, or give one to a crystal that really has none."], "values": {"anisotropy_constant_MJ_per_m3": 0.014, "anisotropy_energy_meV_per_magnetic_atom": 0.017, "easy_axis": "[−0.41 0.01 1]", "hard_axis": "b", "direction_is_clear_of_the_known_error": false, "orbital_moments_μB": {"spins along [−0.41 0.01 1]": {"V": -0.022}, "spins along [0.49 −0.01 1]": {"V": -0.022}}}, "structure": {"cell": {"a": 15.657, "b": 3.606, "c": 7.173, "beta": 102.47}, "sites": [["Mg", "4i", 0.3335, 0, 0.6668], ["V", "2a", 0, 0, 0], ["Cl", "4i", 0.1631, 0, 0.0911], ["Cl", "4i", 0.17, 0, 0.5753], ["Cl", "4i", 0.4967, 0, 0.7573]], "relaxed_in": "r²SCAN+U+rVV10 (U = 1 eV on V)", "starting_structure": "a calculated one from the Alexandria database"}, "ground_state": {"method": "r²SCAN+U+rVV10", "program": "dft", "energy_above_hull_meV_per_atom": 0, "magnetic_order": "antiferromagnetic"}, "notes_on_the_results": {"notes": ["In the calculated order, spins are opposed in all of the V–V pairs at 3.61 Å. The real crystal's pattern can be another.", "The easiest direction comes out as [−0.41 0.01 1]. Spins along [0.49 −0.01 1] cost 0.0168 meV per magnetic atom more, and along b, the hardest, 0.0401. The barrier between the first two is K = 0.0136 MJ/m³. K is less than semilocal functionals usually miss by in an insulator, so which direction is easier isn't settled. The order has less symmetry than the crystal, and this is for the domain whose spins are reversed by the shortest step along [110] and kept by that along [1 −1 0].", "In meV per magnetic atom, the energy along [0.49 −0.01 1] less that along [−0.41 0.01 1] is made of +0.0172 from spin–orbit coupling in second variation and −0.0004 from the dipolar fields between the atoms (without a sample's shape). Half the change in each element's spin–orbit energy is Mg +0.0000, V +0.0146, Cl +0.0026. That splits what two elements cause together equally between them, and would add up to the first part if second order were exact.", "Orbital moments are means over a site's atoms, projected on orthogonalised (Löwdin) atomic orbitals, in second variation, and positive where parallel to the atom's spin.", "The dipolar part is summed over the spin density of the run without spin–orbit coupling. It leaves out each atom's field on itself, taking an atom to be all the points that lie nearest to it. With touching spheres as the atoms, it would be +0.0008 meV per magnetic atom, in place of −0.0004.", "In its projected form, r²SCAN sees the spin density only along the direction that is being tested, so a tilt of the spins away from that direction has no exchange field.", "The finest k-mesh has 288 points, with a smearing of 0.05 eV. The directions are compared by their free energies at that smearing. The PAW data and the cutoff, of 429 eV, are the defaults of the DFT code."]}, "run_times": {"this_property": ["r²SCAN single point (18 atoms, 36 k-points, spin-polarised): 29 s on 4 vCPUs (Intel Xeon).", "NumPy and SciPy, dipolar sum over the spin density: 16 s on 4 vCPUs (Intel Xeon).", "r²SCAN single point with force-theorem magnetic anisotropy, continued from the converged state (18 atoms, 36 k-points, 288-point k-mesh for the non-self-consistent bands, spin-polarised): 4.0 min on 4 vCPUs (Intel Xeon).", "Together these used 19 vCPU-minutes."]}}